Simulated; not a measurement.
{"formula": "Tb4N2Se3", "space_group": "C2/m", "property": "vacancy", "of": {"defect": "Tb vacancy", "site": ["Tb", "4i", 0.4422, 0, 0.1516], "charge": 0}, "method": {"name": "r²SCAN supercell, relaxed in a fixed cell", "program": "our DFT code", "known_error": "In 25 pure metals the vacancy's energy was 0.3 eV from the measured one on average and up to 1.1 eV off, and five vacancies other than O's in compounds with a gap were 0.2 to 1.1 eV too low; no alloy or metallic compound was checked, and of magnetic compounds only two oxides, whose O vacancies were 0.3 and 0.9 eV too high."}, "notes": ["It is in a supercell of 63 atoms that repeats every 10.3 Å.", "The 4f electrons of Tb are held in the core, so a vacancy's electrons or holes can't change their number here. If they do in the real crystal, the vacancy takes less energy.", "In the compound the chemical potential of Tb is at most its element's, and wherever it is lower, the vacancy costs less by as much.", "Only the neutral defect was calculated, though in a crystal with a gap a charged one may cost less.", "An element's sites are numbered in the order in which the structure lists them.", "The remaining notes are on the crystal's structure and ground state.", "Tb is calculated as trivalent, with its 4f electrons held in the core, so their moment and levels are left out. Its PAW file is pslibrary's, regenerated with an added f projector that was set by agreement with VASP.", "The gap in r²SCAN is typically 20 to 30% too narrow, by our tests."], "caution": "Some of these results are doubtful; see the notes after them.", "structure": {"cell": {"a": 13.35, "b": 3.936, "c": 10.29, "beta": 129.61}, "sites": [["Tb", "4i", 0.2433, 0, 0.3596], ["Tb", "4i", 0.4422, 0, 0.1516], ["N", "4i", 0.352, 0, 0.6378], ["Se", "2a", 0, 0, 0], ["Se", "4i", 0.166, 0, 0.7721]], "relaxed_in": "r²SCAN", "starting_structure": "a measured one from the Crystallography Open Database"}, "values": {"formation_energy_with_its_atom_put_in_its_element_eV": 8.75, "the_same_with_no_atom_moved_eV": 9.15, "element_as": "hcp Tb (space group P6_3/mmc; taken without spin, though weak 5d moments would lower that metal by about 20 meV per atom in r²SCAN with 4f frozen)", "change_of_net_moment_without_4f_moments_muB": null}, "ground_state": {"method": "r²SCAN", "program": "our DFT code", "energy_above_hull_meV_per_atom": 0, "magnetic_order_without_4f_moments": "none"}, "notes_on_the_results": {"notes": ["Of the sites that DFT relaxed, the cheapest is Tb2. In the unrelaxed cell, electrons or holes crowd the bands, for which our own rough estimate has taken 0.33 eV off. Without such corrections, relaxing gains 0.55 eV.", "Relaxing moves the nearest atom, N, by 0.26 Å outwards.", "It has a moment of 2.21 μB. This cell's electrons don't divide between the spins in whole numbers, as a lone defect's would, so its moment is unsure. The crystal's gap in r²SCAN is 1.66 eV, and the vacancy leaves 1.0 empty states in it, about 0.6 eV above the valence band, and 2.0 holes in the valence band or near it. Electrons or holes crowd the band of so small a cell, and an estimate of that, 0.20 eV, has been taken off the energy. Even so, the vacancy's energy can lie 0.5 eV from a lone one's.", "Many real oxides, nitrides and halides trap a hole on one or two anions beside a cation's vacancy, and a functional without exact exchange tends to spread it. So such a vacancy's empty levels may lie much deeper in the gap, and nothing here shows that it is a shallow acceptor.", "A learned potential (PET-OMat) gave DFT its first guess, and found no other low minimum by pushing the atoms around this vacancy. From the undistorted crystal, DFT reached the same energy. A further site was relaxed only with that potential, which puts Tb1 higher, though it can misrank them.", "The remaining notes are on the crystal's structure and ground state.", "Learned potentials relaxed some other structures of this formula and put them higher, and DFT didn't calculate them, so one may still be lower."]}, "run_times": {"this_property": ["The learned potential PET-OMat, relaxations of a supercell with a vacancy (62 atoms, 2 defect positions): 59 s on 16 vCPUs (AMD EPYC).", "Our DFT code, r²SCAN relaxation in a fixed cell, 5 runs (6 k-points): from 20 s (62 atoms, 4 steps) to 1.8 min (62 atoms, spin-polarised, 8 steps) on 16 vCPUs (AMD EPYC), summing to 4.6 min.", "Our DFT code, r²SCAN single point, 5 runs (62 atoms, spin-polarised): from 36 s (6 k-points) to 66 s (12 k-points) on 16 vCPUs (AMD EPYC), summing to 4.4 min.", "Our DFT code, r²SCAN single point, 2 runs (9 atoms): 17 s (42 k-points) and 26 s (84 k-points) on 4 vCPUs (AMD EPYC).", "Together these used 2.7 vCPU-hours.", "Its runs, timed or not, include those on the perfect crystal, but not any shared ones behind its element's energy."]}}